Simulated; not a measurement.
{"subject": "Segregation of Ta to the coincidence interface of Rh(111) with β-Si3N4(0001)", "series": ["Guests at the coincidence interface of Rh(111) with β-Si3N4(0001), in which the guest changes", "Ta at the interfaces of Rh (fcc), in which the other material or the faces that meet changes"], "method": "Plane-wave PAW r²SCAN, at a cutoff of 510 eV, with no spin–orbit coupling, zero-point energy or entropy. The periodic cell has 293 sites and one guest for every 1.56 nm² of the interface, 13.4 Å from its images. Its size is fixed, and its second interface, whose atoms are held, is 10.7 Å away across the Rh. The learned potential PET-MAD proposed forms at the interface from 33 starts. r²SCAN relaxed 8 of those forms, mostly the likeliest to be lowest. The perfect crystal, in a cell of 108 sites, was searched likewise. The starts had the guest both on sites and in holes, and an atom that it replaces goes to the perfect crystal. A guest beside a vacancy wasn't tried, and a large one may lie lower there. Nor was it tried on the sites of the Si3N4 or inside that, where it may lie lower. Relaxations ran to 0.015 eV/Å, looser than the program's default, on 2 k-points with a Gaussian smearing of 0.25 eV. Each energy is a single point on 19 k-points, at a smearing of 0.15 eV, with a search for lower electronic states, extrapolated to no smearing. In those the program solves a few k-points and interpolates to the rest, which isn't its default, and the search's trials take a coarser mesh. The other cells' meshes are about as dense. The other methods are such single points on r²SCAN's lowest structures, scaled to their own volume of Rh: PBEsol (480 eV, lengths × 0.9943) and RPBE (480 eV, lengths × 1.0142). Neighbours are an element's atoms up to 1.25 times as far as its nearest. A segregation energy is a form's energy less that of the guest's lowest form in the perfect crystal, so a negative one means that the interface binds it. Whether the guest would dissolve or precipitate isn't tested.", "known_errors": "In our tests on 6 cases at interfaces, twice the area moved the lowest segregation energy by 0.04 eV on average (8% of the mean size, and at most 0.11 eV), and the change in the work of separation by 0.07 eV on average (8% of the mean size, and at most 0.18 eV). Harder searches on other potentials found a form over 0.05 eV lower, in the bulk or at the interface, in none of 20 random cases, and on the faces in 4 of 20. None of those tests had a compound wire or SiO2. ", "lab_check": "Too few measurements could be compared to pass or fail our segregation energies at interfaces. Against the only one, a loosely measured enthalpy at Al's interface with Al₂O₃, r²SCAN bound the guest too weakly, by 57% of the measured size.", "clean_interface": {"method": "r²SCAN", "surface_cells_of_wire_and_partner": [25, 3], "angle_between_their_shortest_lattice_vectors_deg": 30.0, "wire_strain_percent": 0, "partner_principal_strains_percent": [2.0, 2.0], "wire_thickness_A": 10.7, "partner_thickness_A": 12.0, "wire_atoms_in_a_full_layer": 25, "wire_atoms_added_at_the_interface": 0, "wires_outer_layers": [{"atoms": 25, "spacing_from_the_partners_first_layer_A": 1.95}], "pairs_across_the_interface": {"Rh-N": {"shortest_A": 2.08, "within_2.56_A": {"pairs_per_nm2": 11.5, "mean_A": 2.2}}, "Rh-Si": {"shortest_A": 2.26, "within_3.04_A": {"pairs_per_nm2": 19.2, "mean_A": 2.67}}}, "work_of_separation_J_m2": 2.5, "work_of_parting_one_layer_within_the_wire_J_m2": 3.88, "found_by": "learned potentials' searches over translations and the number of the wire's atoms, with the lowest forms relaxed in r²SCAN. The orientation and termination were chosen, and the interface was kept sharp."}, "in_the_perfect_crystal": [{"form": "in place of Rh", "r²SCAN": {"site_without_the_guest": {"neighbours": "12 Rh at a mean 2.69 Å", "Voronoi_volume_A3": 13.7}, "guest_to_neighbours_A": {"Rh": [2.69, 2.69, 2.69, 2.69, 2.69, 2.69, 2.69, 2.69, 2.69, 2.69, 2.69, 2.69]}, "guest_Voronoi_volume_A3": 13.7, "largest_move_of_the_host_A": 0.03, "guest_Bader_charge_e": 1.62, "guest_Hirshfeld_moment_muB": 0.0}, "PBEsol": {"guest_Hirshfeld_moment_muB": 0.0}, "RPBE": {"guest_Hirshfeld_moment_muB": 0.0}}], "at_the_interface": [{"form": "in place of Rh, 0.9 Å from the plane", "such_places_per_nm2": 1.92, "r²SCAN": {"site_without_the_guest": {"neighbours": "1 N at a mean 2.08 Å and 9 Rh at a mean 2.71 Å", "Voronoi_volume_A3": 14.3}, "guest_to_neighbours_A": {"N": [2.02], "Rh": [2.64, 2.65, 2.66, 2.68, 2.71, 2.78, 2.84, 2.87, 2.88]}, "guest_Voronoi_volume_A3": 14.3, "largest_move_of_the_host_A": 0.23, "guest_Bader_charge_e": 1.8, "guest_Hirshfeld_moment_muB": 0.0, "segregation_energy_eV": -0.55}, "PBEsol": {"guest_Hirshfeld_moment_muB": 0.0}, "RPBE": {"guest_Hirshfeld_moment_muB": 0.0}}, {"form": "in place of Rh, 0.8 Å from the plane", "such_places_per_nm2": 1.92, "r²SCAN": {"site_without_the_guest": {"neighbours": "1 N at a mean 2.11 Å and 9 Rh at a mean 2.72 Å", "Voronoi_volume_A3": 14.3}, "guest_to_neighbours_A": {"N": [2.05], "Rh": [2.61, 2.65, 2.68, 2.69, 2.71, 2.75, 2.75, 2.77, 2.82]}, "guest_Voronoi_volume_A3": 13.8, "largest_move_of_the_host_A": 0.24, "guest_Bader_charge_e": 1.8, "guest_Hirshfeld_moment_muB": 0.0, "segregation_energy_eV": -0.39}}, {"form": "in place of Rh, 3.2 Å from the plane", "such_places_per_nm2": 0.64, "r²SCAN": {"site_without_the_guest": {"neighbours": "12 Rh at a mean 2.69 Å", "Voronoi_volume_A3": 13.8}, "guest_to_neighbours_A": {"Rh": [2.66, 2.67, 2.67, 2.69, 2.69, 2.69, 2.7, 2.7, 2.7, 2.71, 2.71, 2.72]}, "guest_Voronoi_volume_A3": 13.8, "largest_move_of_the_host_A": 0.03, "guest_Bader_charge_e": 1.65, "guest_Hirshfeld_moment_muB": 0.0, "segregation_energy_eV": -0.38}}, {"form": "in place of Rh, 3.2 Å from the plane", "such_places_per_nm2": 1.92, "r²SCAN": {"site_without_the_guest": {"neighbours": "12 Rh at a mean 2.69 Å", "Voronoi_volume_A3": 13.8}, "guest_to_neighbours_A": {"Rh": [2.61, 2.66, 2.68, 2.68, 2.68, 2.69, 2.69, 2.7, 2.72, 2.72, 2.73, 2.77]}, "guest_Voronoi_volume_A3": 13.8, "largest_move_of_the_host_A": 0.07, "guest_Bader_charge_e": 1.64, "guest_Hirshfeld_moment_muB": 0.0, "segregation_energy_eV": -0.31}}, {"form": "in place of Rh, 3.2 Å from the plane", "such_places_per_nm2": 1.92, "r²SCAN": {"site_without_the_guest": {"neighbours": "12 Rh at a mean 2.70 Å", "Voronoi_volume_A3": 14.0}, "guest_to_neighbours_A": {"Rh": [2.65, 2.67, 2.67, 2.68, 2.69, 2.69, 2.71, 2.72, 2.73, 2.77, 2.77, 2.78]}, "guest_Voronoi_volume_A3": 14.1, "largest_move_of_the_host_A": 0.06, "guest_Bader_charge_e": 1.64, "guest_Hirshfeld_moment_muB": 0.0, "segregation_energy_eV": -0.3}}, {"form": "in place of Rh, 3.2 Å from the plane", "such_places_per_nm2": 1.92, "r²SCAN": {"site_without_the_guest": {"neighbours": "12 Rh at a mean 2.69 Å", "Voronoi_volume_A3": 13.7}, "guest_to_neighbours_A": {"Rh": [2.6, 2.62, 2.67, 2.68, 2.69, 2.69, 2.7, 2.72, 2.73, 2.74, 2.75, 2.76]}, "guest_Voronoi_volume_A3": 13.8, "largest_move_of_the_host_A": 0.07, "guest_Bader_charge_e": 1.63, "guest_Hirshfeld_moment_muB": 0.0, "segregation_energy_eV": -0.22}}, {"form": "in place of Rh, 1.0 Å from the plane (the tightest site)", "such_places_per_nm2": 1.92, "r²SCAN": {"site_without_the_guest": {"neighbours": "1 N at a mean 2.08 Å, 1 Si at a mean 2.40 Å and 9 Rh at a mean 2.69 Å", "Voronoi_volume_A3": 12.8}, "guest_to_neighbours_A": {"N": [2.01], "Rh": [2.58, 2.6, 2.6, 2.65, 2.71, 2.76, 2.76, 2.78, 2.88], "Si": [2.6]}, "guest_Voronoi_volume_A3": 13.0, "largest_move_of_the_host_A": 0.18, "guest_Bader_charge_e": 1.76, "guest_Hirshfeld_moment_muB": 0.0, "segregation_energy_eV": -0.13}}, {"form": "in place of Rh, 1.0 Å from the plane (the roomiest site)", "such_places_per_nm2": 1.92, "r²SCAN": {"site_without_the_guest": {"neighbours": "9 Rh at a mean 2.67 Å, 2 Si at a mean 3.23 Å and 5 N at a mean 3.43 Å", "Voronoi_volume_A3": 15.2}, "guest_to_neighbours_A": {"N": [2.51, 3.02], "Rh": [2.63, 2.64, 2.69, 2.7, 2.7, 2.73, 2.75, 2.78, 2.82], "Si": [2.99, 3.49, 3.68, 3.71]}, "guest_Voronoi_volume_A3": 14.8, "largest_move_of_the_host_A": 0.37, "guest_Bader_charge_e": 1.65, "guest_Hirshfeld_moment_muB": 0.0, "segregation_energy_eV": 0.22}}], "lowest_form": {"segregation_energy_eV": {"r²SCAN": -0.55, "PBEsol": -0.54, "RPBE": -0.54}, "agreement": "The methods agree on the sign. In r²SCAN, PBEsol and RPBE the interface binds the guest. They span 0.01 eV, or 2% of the largest."}, "cohesion": {"method": "The cell is parted between its two materials by 13 Å of vacuum, with a dipole correction, and relaxed. The change in the work of separation is the guest's energy on the faces less that in its lowest form at the interface (Rice and Wang's measure), so a positive one strengthens it and a negative one embrittles it. This is ideal brittle parting, with no plasticity, and it matters only as far as the guest gathers there. r²SCAN relaxed 6 of the potential's forms on the faces. The two materials stay joined at the cell's second interface.", "lab_check": "This sort missed its lab check, of the sign of a guest's effect on adhesion. With the guest in the lowest form that counted on either face, r²SCAN (in some cases r²SCAN+rVV10) had the right sign in 12 of 13 cases where it lowers a measured adhesion, and in 6 of 11 where it raises one (3 of 11 before we found values on oxides' faces unsound, and stopped counting them). With the guest kept on the wire's face those were 9 of 13 and 9 of 11. Most of the measurements are loose, and a bare face can be far more reactive than a real one.", "doubts": ["Some of these results are doubtful; see the notes after them."], "with_the_guest_on_the_face_of_the_wire": {"form": "in place of Rh, 2.1 Å beneath the outermost plane of the face of Rh", "r²SCAN": {"site_without_the_guest": {"neighbours": "12 Rh at a mean 2.68 Å", "Voronoi_volume_A3": 13.5}, "guest_to_neighbours_A": {"Rh": [2.63, 2.63, 2.63, 2.68, 2.68, 2.68, 2.68, 2.68, 2.68, 2.73, 2.73, 2.73]}, "guest_Voronoi_volume_A3": 13.6, "largest_move_of_the_host_A": 0.04, "guest_Bader_charge_e": 1.67, "guest_Hirshfeld_moment_muB": 0.01, "change_in_work_function_eV": -0.03, "segregation_energy_eV": -0.47}, "PBEsol": {"guest_Hirshfeld_moment_muB": 0.0}, "RPBE": {"guest_Hirshfeld_moment_muB": 0.0}, "change_in_work_of_separation_eV_per_guest": {"r²SCAN": 0.08, "PBEsol": 0.12, "RPBE": 0.13}, "at_this_coverage": {"r²SCAN": {"J_m2": 0.01, "percent_of_the_clean_work": 0.3}}, "agreement": "The methods agree on the sign. In r²SCAN, PBEsol and RPBE it raises the work of separation of the interface. They span 0.05 eV, or 38% of the largest."}, "with_the_guest_on_the_face_of_the_other_material": {"form": "added, 0.2 Å beyond the outermost plane of the face of Si3N4", "r²SCAN": {"guest_to_neighbours_A": {"N": [2.04, 2.07, 2.14], "Si": [2.55, 2.83, 3.0, 3.11]}, "largest_move_of_the_host_A": 1.26, "guest_Bader_charge_e": 1.92, "guest_Hirshfeld_moment_muB": 0.95, "change_in_work_function_eV": -0.08, "segregation_energy_eV": 1.83}, "PBEsol": {"guest_Hirshfeld_moment_muB": 0.85}, "RPBE": {"guest_Hirshfeld_moment_muB": 0.93}, "change_in_work_of_separation_eV_per_guest": {"r²SCAN": 2.38, "PBEsol": 2.18, "RPBE": 2.45}, "at_this_coverage": {"r²SCAN": {"J_m2": 0.24, "percent_of_the_clean_work": 9.8}}, "agreement": "The methods agree on the sign. In r²SCAN, PBEsol and RPBE it raises the work of this parting, which isn't the easiest. They span 0.27 eV, or 11% of the largest."}, "notes_on_the_results": {"doubts": ["In r²SCAN, on the faces, the cell without the guest is magnetic, which may be an artefact.", "So its faces are metastable, and the value of a guest that disturbs them is unsure by up to about 0.7 eV.", "The bare Si3N4 is rough and soft. "]}}, "structure": {"about": "The lowest form at the interface, relaxed in r²SCAN, in Å, from the guest outwards. The interface is normal to z.", "cell": [[13.437, 0.0, 0.0], [-6.718, 11.637, 0.0], [0.0, 0.0, 22.73]], "atoms": "Ta 0.00 0.00 0.00; N -0.63 0.55 1.85; Rh 2.64 0.03 -0.07; Rh 1.26 2.30 -0.38; Rh 1.34 -2.29 -0.06; Rh -1.32 -2.30 -0.36; Rh -1.41 2.30 -0.21; Rh -1.34 0.73 -2.32; Rh -2.83 -0.11 -0.25; Rh 1.33 0.75 -2.42; Rh 0.01 -1.53 -2.44; Si -2.32 0.94 1.78; Si 0.33 0.58 3.25; Si -2.03 -2.19 1.78; N 1.34 -0.83 3.17; N -3.04 -0.71 1.85; Si 1.76 2.80 1.78; N 1.00 -3.28 1.74; Rh 2.62 -1.52 -2.40; Rh -0.05 3.12 -2.43; Rh -2.71 -1.57 -2.45; N 3.60 0.17 1.76; Si 0.60 -2.41 3.18; N 1.30 2.02 3.26; N -1.12 -2.22 3.25; Si 3.08 -0.64 3.19; Rh 0.01 4.57 -0.02; Rh 3.98 -2.25 -0.35; Rh 0.05 -4.59 -0.08; N -2.86 1.75 3.20; Rh 3.95 2.49 -0.25; Rh -4.08 2.31 -0.24; Rh 3.98 0.81 -2.37; Rh 1.36 -3.86 -2.37; Rh -2.70 3.07 -2.40; N -0.69 0.63 4.67; Rh -1.35 -3.89 -2.41; Rh 2.65 3.13 -2.47; Rh -4.08 0.77 -2.39; Rh -4.16 -2.42 -0.03; Rh -0.02 1.56 -4.57; Rh -1.36 -0.76 -4.58; Rh 1.32 -0.77 -4.67; N 1.17 4.44 1.74; N 3.55 2.94 1.84; N -3.14 -3.54 1.74; Si 4.65 1.53 1.78; Si -4.80 -1.04 1.82; Rh -2.66 -4.59 -0.03; Si -2.44 0.83 4.64; Rh -2.73 4.55 -0.19; Rh 5.33 0.06 -0.12; Si 1.68 -4.87 1.78; N 3.79 -2.21 3.24; Si 4.23 -2.99 1.77; Rh 2.85 -4.69 -0.25; Rh 2.64 4.82 -0.02; Rh -5.53 0.10 -0.18; Rh -0.03 -3.11 -4.60; Rh -2.71 1.55 -4.59; Rh 2.68 1.56 -4.61; Si -2.13 -2.21 4.66; N -3.11 4.30 1.84; N -3.16 -0.78 4.61; N 1.09 -3.26 4.63; Si 1.82 2.90 4.66; N -5.50 0.51 1.85; Si -3.64 3.33 3.13; N 3.58 0.24 4.63; N 3.45 -4.60 1.84; Rh -1.34 5.44 -2.28; Rh -5.40 -1.55 -2.28; Rh 1.31 5.43 -2.38; Rh 5.37 -1.53 -2.41; Rh -4.04 -3.88 -2.38; Rh 4.05 -3.85 -2.45; Rh 2.66 -3.09 -4.58; Rh 4.01 -0.77 -4.57; Si 0.29 0.63 6.10; Rh -4.07 -0.75 -4.56; Rh 1.31 3.90 -4.60; Rh -1.38 3.89 -4.58; Rh -2.71 -3.11 -4.59; Si 0.65 5.36 3.13; N 1.33 -0.79 6.08; Si -2.10 5.67 1.82; N 1.10 4.51 4.61; N -5.37 -1.89 3.23; N -1.08 5.60 3.23; Si 0.62 -2.40 6.07; Si -3.66 -4.46 3.13; N 1.32 2.06 6.10; N -1.14 -2.22 6.09; N 3.57 3.09 4.61; N -3.15 -3.64 4.61; N 5.63 1.60 3.21; N 1.25 -5.72 3.21; Rh -5.40 3.12 -2.41; Si 4.61 1.66 4.63; Rh -0.03 0.04 -6.79; Si -4.91 -0.98 4.64; Si 3.08 -0.60 6.07; N -5.39 3.09 3.07; N -2.92 1.68 6.08; N -3.15 4.13 4.62; Si 1.81 -4.87 4.64; Si -6.06 1.46 3.13; Rh 6.62 -2.31 -0.03; N 5.95 -3.27 1.73; Si 4.28 -3.08 4.65; Rh -5.36 4.69 -0.21; Rh -4.03 5.43 -2.40; Rh -6.77 2.39 -0.23; Rh 5.35 1.56 -4.56; Rh 1.33 -5.41 -4.56; Rh -1.36 -5.44 -4.57; Rh -6.79 0.80 -2.36; Rh 4.04 3.90 -4.57; Rh 5.52 -4.69 -0.03; Rh -4.05 3.88 -4.59; Rh -1.35 2.34 -6.74; Rh -5.41 1.56 -4.59; Rh 1.33 2.35 -6.76; Rh -1.38 -2.33 -6.76; Rh -2.72 0.02 -6.75; N -5.61 0.63 4.62; Rh 1.29 -2.34 -6.80; Rh 2.70 -0.01 -6.80; N 3.56 -4.68 4.61; N 3.80 -2.21 6.09; Si -2.11 5.54 4.64; N -0.70 0.66 7.53; Rh 5.37 -3.09 -4.59; Si -3.65 3.29 6.05; Si -2.45 0.83 7.53; Rh 6.70 -3.86 -2.38; Si 0.62 5.36 6.05; Si -2.11 -2.20 7.54; Rh 6.71 -0.76 -4.56; Rh 4.01 -5.45 -4.55; Rh -0.03 -4.64 -6.74; Rh -4.07 -2.28 -6.72; Rh 4.02 -2.34 -6.75; Rh 4.03 2.34 -6.75; Rh -4.04 2.33 -6.75; N -3.15 -0.78 7.54; Rh -0.03 4.64 -6.79; N 6.03 -3.24 4.61; N 1.09 -3.25 7.51; Si 1.82 2.90 7.55; N -1.13 5.53 6.08; N 3.58 0.25 7.51; N -5.41 -1.82 6.08; Si 7.00 -3.28 3.13; Si -3.64 -4.47 6.05; N 5.59 1.66 6.08; N 1.31 -5.70 6.09; Si -6.47 4.47 3.13; Rh 5.35 -0.01 -6.74; Rh 2.71 4.66 -6.72; Rh 2.66 -4.67 -6.74; Rh -2.69 -4.65 -6.78; N -5.39 3.09 6.05; Rh -5.39 0.03 -6.85; Si -6.10 1.48 6.05; Rh -2.74 4.66 -6.86; N 1.09 4.51 7.50; N -3.14 -3.63 7.50; N 3.57 3.10 7.55; Rh -6.71 5.49 -2.35; N -7.58 4.44 1.85; Si 4.61 1.68 7.53; Si 0.28 0.63 8.96; Rh -8.09 3.16 -2.39; Rh -0.16 -1.50 -8.89; Si -4.90 -0.97 7.52; Rh -6.73 3.90 -4.59; Rh 1.44 0.87 -8.89; N 1.33 -0.78 8.97; N -3.14 4.12 7.50; Si 1.82 -4.86 7.53; Si 4.27 -3.05 7.54; Rh -1.33 0.82 -9.06; Rh -7.96 4.74 -0.17; Si 0.63 -2.39 8.95; Rh 8.05 -4.65 -0.25; N 1.30 2.06 8.99; N -1.12 -2.22 8.99; N -5.63 0.63 7.50; Rh -2.76 -1.51 -8.88; Rh 2.69 -1.70 -8.89; Si 3.07 -0.58 8.95; N 3.57 -4.66 7.54; Si -2.11 5.56 7.52; N -2.94 1.68 8.98; Rh 0.10 3.10 -9.18; Rh 6.68 -5.42 -4.53; Rh 8.06 -3.08 -4.53; Rh 5.33 -4.69 -6.72; N 8.05 -4.67 3.04; Rh 6.68 -2.31 -6.78; Rh 2.73 3.13 -8.88; Si 7.01 -3.25 6.05; Rh -2.62 3.15 -8.93; Rh -6.75 2.33 -6.75; Rh -5.40 4.67 -6.75; N -7.42 4.51 4.63; Si -6.43 4.51 6.06; Rh 1.27 -3.88 -9.06; Rh 4.04 0.73 -9.06; N 3.80 -2.18 8.99; Rh -1.42 -3.78 -9.18; Rh -4.04 0.80 -9.14; N 6.02 -3.22 7.50; Si -3.65 3.28 8.94; N -0.76 0.60 10.35; Si 0.61 5.37 8.93; Rh 1.35 5.42 -8.83; Rh -4.05 -3.85 -8.83; Rh 4.00 -3.95 -8.88; Si -9.28 4.63 1.83; N -1.14 5.55 8.95; Rh -5.37 -1.54 -9.01; N -5.40 -1.81 8.95; Rh -1.38 5.45 -9.01; Si -3.64 -4.47 8.93; N 5.58 1.68 8.98; N 1.33 -5.70 8.98; Rh 5.29 -1.65 -9.18; Si -2.48 0.81 10.45; Rh -5.39 3.10 -8.86; Si -2.09 -2.21 10.47; N -5.39 3.10 8.96; N 1.17 -3.27 10.35; Si 0.14 0.62 -10.90; Si -6.11 1.49 8.94; N 3.56 0.34 10.35; Si 1.79 2.90 10.47; N -3.14 -0.80 10.53; N 8.04 -4.67 6.04; N 1.32 -0.77 -10.99; N 1.07 2.10 -10.86; Rh -9.43 5.46 -2.27; N -1.04 -2.43 -10.86; Rh -6.74 0.68 -8.93; Si 0.71 -2.50 -10.90; Si -9.16 4.70 4.64; N 1.13 4.50 10.35; Si 3.12 -0.45 -10.90; Rh -4.08 5.43 -9.14; N -3.14 -3.58 10.35; N -3.04 1.69 -10.86; Rh 8.04 -4.65 -6.67; N -7.41 4.54 7.50; N 3.54 3.10 10.53; Si -4.88 -0.98 10.42; Si 4.60 1.73 10.45; Rh -8.07 4.64 -6.85; N -3.14 4.17 10.35; N -9.72 5.56 3.23; Si 1.85 -4.86 10.45; Si 4.27 -3.01 10.47; N 3.94 -2.00 -10.86; Rh 6.68 -3.90 -8.83; Rh 9.40 -5.44 -4.53; N -5.60 0.62 10.35; Si 7.01 -3.23 8.93; Si -6.43 4.52 8.94; Si -2.11 5.59 10.42; Si -3.64 3.35 -10.94; N 3.58 -4.63 10.53; Si 0.61 5.35 -10.97; N -1.07 5.53 -11.00; N 5.64 1.77 -10.86; N 1.37 -5.78 -10.86; Si -3.62 -4.46 -10.97; N 5.99 -3.24 10.35; N -5.46 -1.85 -11.00; Rh -6.82 5.48 -8.93; Rh -8.07 3.08 -9.14; Si -6.06 1.47 -10.94; N -5.39 3.10 -10.99; N -9.64 5.56 6.08; Si -9.16 4.71 7.52; N 8.04 -4.66 8.95; Si 6.99 -3.22 -10.97; Si -6.48 4.50 -10.94; N -7.44 4.52 10.35; Rh -9.43 5.41 -9.01; N -9.64 5.56 8.95; N 8.04 -4.65 -11.08; Si -9.19 4.70 10.42; N -9.65 5.64 -11.00"}, "run_times": ["relaxations with the learned potential PET-MAD, which propose the guest's sites, 3 runs (108 to 293 atoms): 176 to 568 s each on 16 vCPUs (AMD EPYC, Intel Xeon).", "r²SCAN relaxation, 4 runs (108 to 109 atoms): 135 to 762 s each on 8 vCPUs (AMD EPYC, Intel Xeon).", "r²SCAN single point, with a search for lower electronic states, in the DFT code, 3 runs (108 to 293 atoms): 35 to 326 s each on one H200.", "r²SCAN single point, with a search for lower electronic states, in the DFT code (108 atoms): 391 s on 16 vCPUs (Intel Xeon).", "PBEsol stresses of the perfect crystal, for its lattice, in the DFT code (1 atoms): 6 s on 16 vCPUs (AMD EPYC).", "PBEsol single point, with a search for lower electronic states, in the DFT code (108 atoms): 143 s on 16 vCPUs (Intel Xeon).", "PBEsol single point, with a search for lower electronic states, in the DFT code, 5 runs (108 to 294 atoms): 25 to 98 s each on one H100.", "RPBE stresses of the perfect crystal, for its lattice, in the DFT code (1 atoms): 5 s on 16 vCPUs (AMD EPYC).", "RPBE single point, with a search for lower electronic states, in the DFT code (108 atoms): 730 s on 16 vCPUs (Intel Xeon).", "RPBE single point, with a search for lower electronic states, in the DFT code, 3 runs (108 to 293 atoms): 24 to 97 s each on one H200.", "r²SCAN relaxation, 11 runs (293 atoms): 298 to 1,198 s each on 16 vCPUs (AMD EPYC, AMD EPYC 9755, Intel Xeon).", "r²SCAN single point, with a search for lower electronic states, in the DFT code, 8 runs (293 atoms): 2,350 to 3,431 s each on 32 vCPUs (AMD EPYC, AMD EPYC 9755, Intel Xeon).", "PBEsol single point, with a search for lower electronic states, in the DFT code, 2 runs (293 atoms): 42 to 79 s each on one H200.", "RPBE single point, with a search for lower electronic states, in the DFT code, 4 runs (293 to 294 atoms): 68 to 96 s each on one H100.", "r²SCAN relaxation, 11 runs (293 to 294 atoms): 23 to 85 s each on one H100.", "r²SCAN single point, with a search for lower electronic states, in the DFT code, 4 runs (293 to 294 atoms): 321 to 372 s each on one H100."]}